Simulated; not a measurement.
{"formula": "PdCu", "space_group": "Pm-3m", "property": "Bader charges", "method": {"name": "r²SCAN, with Bader's analysis of the density", "program": "our DFT code", "known_error": "In our tests on over 100 crystals, our DFT code's and VASP's mean charges of an element differed by 0.01 e in the median, and by about 0.3 e at most, in perchlorates, where our DFT code's match a calculation with all the electrons."}, "notes": ["A Bader charge is not an oxidation state: in a salt it's usually smaller, and in an alloy it also counts how the atoms share the space.", "Our own script averages the atoms' charges, and gives any maximum of the density on a bond between two like atoms of a non-metal or metalloid to those atoms.", "Electrons between the atoms, as in an electride, count as an atom's unless the density has a maximum there."], "caution": "The crystal's structure or ground state is in some doubt; see the notes after the results.", "structure": {"cell": {"a": 2.98}, "sites": [["Pd", "1a", 0, 0, 0], ["Cu", "1b", 0.5, 0.5, 0.5]], "relaxed_in": "r²SCAN", "starting_structure": "a measured one from the Crystallography Open Database"}, "values": {"mean_charges_e": {"Pd": -0.26, "Cu": 0.26}, "mean_basin_volumes_Å3": {"Pd": 15.6, "Cu": 10.9}}, "ground_state": {"method": "r²SCAN", "program": "our DFT code", "energy_above_hull_meV_per_atom": 0, "magnetic_order": "none"}, "notes_on_the_results": {"notes": ["The remaining notes are on the crystal's structure and ground state.", "Learned potentials relaxed some other structures of this formula and put them higher, and DFT didn't calculate them, so one may still be lower."]}, "run_times": {"this_property": ["Our DFT code, r²SCAN single point with Bader charges (2 atoms, 8,788 k-points): 4 s on 4 vCPUs (AMD EPYC)."]}}